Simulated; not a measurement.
{"formula": "LiAlH4", "space_group": "I4_1/a", "property": "lattice thermal conductivity", "of": {"temperature_K": 300}, "method": {"name": "the phonons' Boltzmann equation with three-phonon, four-phonon and isotope scattering, and wave-like tunnelling between branches, on forces from r²SCAN+rVV10", "program": "The DFT code, phono3py 4.13 and FourPhonon 1.3, with our own scripts for the force constants", "known_error": "In our tests near 300 K, some in PBEsol, crystals that were too anharmonic for this method or had imaginary modes came out at 0.3 to 4 times the measured value."}, "notes": ["The crystal is taken as perfectly ordered, and any mixing of its elements on one kind of site, as in a solid solution, would usually lower the conductivity, and greatly if their masses differ widely.", "Wavevectors q are in the reciprocal axes of the conventional cell.", "The remaining notes are on the crystal's structure and ground state.", "The gap in r²SCAN+rVV10 is typically 20 to 30% too narrow, by our tests."], "caution": "Some of these results are doubtful; see the notes after them.", "structure": {"origin_choice": 2, "cell": {"a": 4.545, "c": 10.203}, "sites": [["Li", "4a", 0, 0.25, 0.125], ["Al", "4b", 0, 0.25, 0.625], ["H", "16f", 0.1745, 0.0036, 0.292]], "relaxed_in": "r²SCAN+rVV10", "starting_structure": "a calculated one from the Materials Project"}, "values": {"conductivity_W_per_m_K": null}, "ground_state": {"method": "r²SCAN+rVV10", "program": "dft", "energy_above_hull_meV_per_atom": 35, "magnetic_order": "none"}, "notes_on_the_results": {"notes": ["The conductivity isn't settled, since the calculation gives its phonons a mean width of 10.0% of their frequencies, which is too wide for the method, whose limit is 8%. That width may be the method's error, since the crystal has stiff bonds, with phonons up to 1802 cm⁻¹, and where such bonds swing, as in a molecular ion, this method can overstate four-phonon scattering. Without four-phonon scattering, whose calculated rates are unsure once they are so high, the mean width would be 6.5%. The fitted force constants give no imaginary phonon.", "The solution itself came to 1.75 W/(m K), as a mean over directions. That and the figures below may be far off, and count as no values. In our tests, crystals that were too anharmonic mostly came out at 0.4 to 0.9 times their measured conductivities, but CuI at 4 times. The force constants were fitted to the forces in 118 randomly displaced supercells, with Born charges found by perturbation theory with r²SCAN.", "By direction, the solution came to 1.81 W/(m K) in the plane of a and b, and 1.64 along c.", "The heat capacity is 2.29 MJ/(m³ K). In displacements as large as classical thermal motion's, the cubic forces are 21% of the harmonic ones. The strongest bonds set that figure, which says little of a loosely held atom. Over all the modes, most of which carry little heat, the phonons' widths are on average 10.0% of their frequencies, and would be 6.5% without four-phonon scattering. Four-phonon collisions make 26% of the scattering of those that carry the heat.", "Half of the heat is carried by phonons below 115 cm⁻¹, and nine tenths below 606, in a spectrum that reaches 1802 and whose widest gap runs from 1017 to 1636. Half is carried by free paths of over 1.3 nm, in modes that hold 5.3% of the heat capacity. Half is carried by phonons that are faster than 3.3 km/s, and half by those that live longer than 0.55 ps. These medians follow whichever modes still carry the heat, so more scattering can raise them.", "By frequency, in steps of 100 cm⁻¹ from zero, the shares of the heat are 45, 21, 8, 0, 6, 9 and 7%, with 4% above 700. By branch, counted from the lowest at each wavevector, the first 6 carry 17, 24, 13, 2, 5 and 2%, and the other 30 together 37%.", "These are the 8 modes with the largest shares of the heat on this mesh of 810 wavevectors, each with its number of equivalent wavevectors, its frequency, speed and lifetime, and their joint share: branch 3 at q = (1/9, 0, 0), ×4, 60 cm⁻¹, 7.2 km/s, 1.5 ps, 2.7%; branch 3 at q = (1/9, 0, 1/5), ×8, 66 cm⁻¹, 6.4 km/s, 1.2 ps, 2.6%; branch 2 at q = (1/9, 0, 1/5), ×8, 42 cm⁻¹, 4.0 km/s, 3.0 ps, 2.5%; branch 2 at q = (1/9, 0, 0), ×4, 31 cm⁻¹, 3.9 km/s, 4.5 ps, 2.3%; branch 2 at q = (1/9, 1/9, 0), ×4, 53 cm⁻¹, 4.5 km/s, 3.9 ps, 2.2%; branch 2 at q = (1/9, 1/9, 1/5), ×8, 56 cm⁻¹, 4.2 km/s, 2.5 ps, 2.1%; branch 1 at q = (1/9, 0, 1/5), ×8, 37 cm⁻¹, 3.5 km/s, 2.6 ps, 1.7%; branch 1 at q = (1/9, 0, 0), ×4, 28 cm⁻¹, 3.3 km/s, 4.2 ps, 1.6%. The modes nearest Γ also stand for the longer waves that the mesh misses, so their shares, and those of the lowest frequencies, depend on the mesh. The four-phonon rates are sampled at random, so the lifetime and share of a mode that is scattered mostly that way can be far off.", "It would be 30% higher without four-phonon scattering, the same with one isotope of each element, and the same by relaxation times. Tunnelling between modes gives 35% of it, or 0.61 W/(m K), which is left out of the shares of the heat above. Our own correction for the longest sound waves, which phono3py's mesh samples poorly, gives 6% of the conductivity. In grains of 100 nm, whose walls scatter every phonon, it is 1.70 W/(m K), or 97% as much. That includes 0.61 W/(m K) of tunnelling, which was calculated again with the walls' scattering added to the modes' widths. Of the heat in those grains, tunnelling aside, half is carried below 120 cm⁻¹ and nine tenths below 606, and the lowest three branches carry 52%. With tunnelling, the conductivity within such a grain is 1.75 W/(m K) along a, 1.75 along b and 1.60 along c. Tunnelling isn't calculated again for the mean values without four-phonon scattering and with one isotope of each element, but is held at 0.61 W/(m K).", "By the fitted force constants, the lowest optical mode at Γ is 119 cm⁻¹, moving the atoms mostly along c, with 78% of its kinetic energy on Li and 21% on Al; and the lowest mode of the waves that double the cell, at the zone-boundary point q = (0, 0, 1), is 63 cm⁻¹, moving the atoms mostly perpendicular to c, with 69% of its kinetic energy on Al and 23% on Li. A mode can be low because its atoms are heavy, so these shares needn't show which atom is held most loosely.", "At 300 K its phonons are strongly damped. Heat then also shifts their frequencies, which is left out, and can change the value by a third or more. The widths and the four-phonon share may be too high, and the conductivity too low, since the crystal has stiff bonds, with phonons up to 1802 cm⁻¹, and where such bonds swing, as in a molecular ion, this method can overstate four-phonon scattering. Hydrogen's zero-point motion is large, and its effect on the force constants is left out. In our test, r²SCAN gave LiH 1.5 times its measured conductivity, and NaH 3 times a pressed pellet's.", "A separate calculation of its harmonic spectrum, by frozen waves, found no imaginary mode at its own wavevectors.", "The remaining notes are on the crystal's structure and ground state.", "The crystal's relaxation began in space group C2/c with 12 atoms in the primitive cell, and ended within 0.03 Å of the higher symmetry of space group I4_1/a.", "The crystal lies 35 meV per atom above another structure of this formula, one from our own calculations in space group P2_1/c."]}, "run_times": {"this_property": ["Drawing of randomly displaced supercells: 2 s on 4 vCPUs (AMD EPYC).", "r²SCAN+rVV10 single point, 114 runs: from 4 s (36 atoms, 18 k-points) to 9 s (60 atoms, 12 k-points) on 16 vCPUs (AMD EPYC), summing to 11 min.", "r²SCAN+rVV10 single point, 8 runs (36 atoms, 16 k-points): 8 to 10 s each on 4 vCPUs (AMD EPYC), summing to 72 s.", "r²SCAN DFPT permittivity and Born charges with their ground state (12 atoms, 75 k-points, further k-points of its own for the field's response): 8 s on 16 vCPUs (AMD EPYC).", "phono3py and FourPhonon, phonon Boltzmann transport with three-phonon scattering and randomly sampled four-phonon processes, after a fit of force constants to given forces (12 atoms, 810 three-phonon q-points): 3.8 min on 16 vCPUs (AMD EPYC).", "Together these used 4.1 vCPU-hours."]}}